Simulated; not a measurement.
{"formula": "Cs2CuCl5", "space_group": "I4mm", "property": "effective masses", "method": {"name": "r²SCAN+rVV10 without spin–orbit coupling or phonons, as the bare bands' conductivity masses, averaged over each edge's carriers at 300 K", "program": "The DFT code and BoltzTraP2 26.3.1"}, "notes": ["A carrier's mass is the harmonic mean over directions.", "The distance to the next band is the least at one k-point, among the states within 0.1 eV of the edge.", "Values are capped at 50 mₑ. A heavier mass is only rough, and the interpolation's noise can make it far too light.", "Coordinates of k are in the reciprocal axes of the conventional cell."], "caution": "Some of these results are doubtful; see the notes after them.", "values": {"electron_mass_mₑ": 7.7, "electron_masses_by_direction_mₑ": {"in the ab plane": 5.3, "along c": "over 50"}, "electron_density_of_states_mass_mₑ": 9.8, "effective_density_of_conduction_states_at_300_K_per_cm3": 7.7e+20, "conduction_bottom_at": "zone-boundary point k = (0.5, 0.5, 0.5)", "distance_to_the_next_conduction_band_eV": 4.42, "hole_mass_mₑ": 2.3, "hole_masses_by_direction_mₑ": {"in the ab plane": 3.2, "along c": 1.5}, "hole_density_of_states_mass_mₑ": 2.5, "effective_density_of_valence_states_at_300_K_per_cm3": 9.8e+19, "valence_top_at": "Γ", "distance_to_the_next_valence_band_eV": 0.33}, "structure": {"cell": {"a": 7.074, "c": 9.936}, "sites": [["Cs", "4b", 0, 0.5, 0], ["Cu", "2a", 0, 0, 0.2249], ["Cl", "2a", 0, 0, 0.9645], ["Cl", "8c", 0.2195, 0.2195, 0.2527]], "relaxed_in": "r²SCAN+rVV10", "starting_structure": "a calculated one from the Alexandria database"}, "ground_state": {"method": "r²SCAN+rVV10", "program": "dft", "energy_above_hull_meV_per_atom": 36, "magnetic_order": "none"}, "notes_on_the_results": {"notes": ["Electrons, whose edge lies at the zone-boundary point k = (0.5, 0.5, 0.5): 5.26 mₑ in the ab plane and 120 along c, with a harmonic mean of 7.73. Their density-of-states mass, with all bands and valleys, is 9.80 mₑ. At the edge's own wavevector, the next band lies 5.85 eV higher. Among the states within 0.1 eV of the edge, that vertical distance falls to about 4.42 eV.", "The gap of these bands, 0.39 eV, is well under HSE06's with spin–orbit coupling, 1.06, but HSE06 can overstate the gaps of such compounds, so either may be the nearer.", "The remaining notes are on the crystal's structure and ground state.", "In r²SCAN+rVV10, a gap as narrow as this crystal's is often half the real one, or less."], "on_the_method": {"known_error": "We have no test on bands as narrow as its electrons', whose masses depend strongly on the functional, and whose real carriers often hop as small polarons."}}, "run_times": {"this_property": ["r²SCAN+rVV10 single point with band energies (8 atoms, 5×5×5 k-mesh, bands at 27 k-points): 27 s on 4 vCPUs (Intel Xeon).", "r²SCAN+rVV10 single point with band energies, 4 runs (8 atoms, 5×5×5 k-mesh): from 6 s (bands at 111 k-points) to 15 s (bands at 320 k-points) on 16 vCPUs, summing to 48 s.", "BoltzTraP2, band interpolation and Boltzmann transport (8 atoms, 4 bands, 253 irreducible k-points): 4 s on 4 vCPUs (Intel Xeon).", "Together these used 15 vCPU-minutes."]}}